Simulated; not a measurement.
{"formula": "MnPt2O6", "space_group": "P-31m", "property": "effective masses", "method": {"name": "r²SCAN without spin–orbit coupling or phonons, as the bare bands' conductivity masses, averaged over each edge's carriers at 300 K", "program": "The DFT code and BoltzTraP2 26.3.1", "known_error": "We have no test on magnets or on bands as narrow as its holes', whose masses depend strongly on the functional, and whose real carriers often hop as small polarons."}, "notes": ["A carrier's mass is the harmonic mean over directions.", "The distance to the next band is the least at one k-point, among the states within 0.1 eV of the edge.", "The masses are averaged over magnetic domains.", "Spin–orbit coupling on its heavy atoms can change the masses markedly.", "The moments are held in their order, which a real crystal may have lost at 300 K. Another order, even of nearly the same energy, can halve or double a heavy mass.", "The remaining notes are on the crystal's structure and ground state.", "r²SCAN can choose the wrong magnetic order, or give one to a crystal that really has none."], "caution": "Some of these results are doubtful; see the notes after them.", "values": {"electron_mass_mₑ": 1.1, "electron_masses_by_direction_mₑ": {"in the ab plane": 1.5, "along c": 0.67}, "electron_density_of_states_mass_mₑ": 1.1, "effective_density_of_conduction_states_at_300_K_per_cm3": 3.1e+19, "distance_to_the_next_conduction_band_of_its_spin_eV": 0.44, "hole_mass_mₑ": 3.4, "hole_masses_by_direction_mₑ": {"in the ab plane": 3.7, "along c": 3.0}, "hole_density_of_states_mass_mₑ": 8.4, "effective_density_of_valence_states_at_300_K_per_cm3": 6.1e+20, "distance_to_the_next_valence_band_of_its_spin_eV": 0.0}, "structure": {"cell": {"a": 5.068, "c": 4.08}, "sites": [["Mn", "1a", 0, 0, 0], ["Pt", "2d", "1/3", "2/3", 0.5], ["O", "6k", 0.3317, 0, 0.24]], "relaxed_in": "r²SCAN", "starting_structure": "a calculated one from the Alexandria database"}, "ground_state": {"method": "r²SCAN", "program": "dft", "energy_above_hull_meV_per_atom": 150, "magnetic_order": "antiferromagnetic"}, "notes_on_the_results": {"notes": ["The gap of these bands, 0.34 eV, is well under HSE06's, 1.15, but HSE06 can overstate the gaps of such compounds, so either may be the nearer.", "The real crystal may be a metal, without these band edges.", "The magnetic cell is twice as large as the crystal's primitive cell. That folds the bands, so the next band can be the same one, brought from another wavevector.", "The remaining notes are on the crystal's structure and ground state.", "A non-collinear magnetic order, of which none was calculated, is likely to be lower.", "Without a U, the gap in r²SCAN of a compound with moments on an open d shell can be several times too narrow."]}, "run_times": {"this_property": ["r²SCAN single point with band energies, 5 runs (18 atoms, 324 k-points, spin-polarised): from 25 s (bands at 88 k-points) to 67 s (bands at 320 k-points) on 16 vCPUs (AMD EPYC), summing to 3.4 min.", "BoltzTraP2, band interpolation and Boltzmann transport (18 atoms, 14 bands, 610 irreducible k-points): 10 s on 4 vCPUs (Intel Xeon).", "Together these used 55 vCPU-minutes."]}}